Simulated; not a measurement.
{"formula": "Ti3W(PO4)6", "space_group": "R3", "property": "relaxed structure and formation energy", "method": {"name": "r²SCAN", "program": "dft", "known_error": "On oxides and halides in our tests, it missed measured formation enthalpies by 0.07 eV per atom and volumes by 1% on average. Its competing phases and elements may have used any of our builds. Put on one zero, their energies agreed within 0.13 meV per atom in nine of ten, but about one magnetic run in fifty ended in another state."}, "notes": ["A learned potential took the relaxation's first steps, and DFT finished it. No distortion of lower symmetry was looked for, except any that an order of spins or orbitals brings, so the crystal may be unstable against one.", "The values with spin–orbit coupling rest on a further run, with no atom moved. All the others leave it out.", "The hull is built from a list of measured and predicted phases of these elements, in the same method. Most of those were relaxed by a learned potential and then loosely by DFT, which in a few left the potential's cell as it was.", "In our tests the cohesive energies of 22 transition metals missed by 0.4 eV per atom on average, and a compound carries its elements' errors in proportion.", "A label such as Ti1 counts that element's sites, in the structure's order.", "Our list of phases has no other structure of this formula, so none was compared.", "The relaxed crystal is itself among the listed phases, one from the Materials Project.", "The gap in r²SCAN is typically 20 to 30% too narrow, by our tests."], "structure": {"cell": {"a": 8.517, "c": 21.923}, "sites": [["Ti", "3a", 0, 0, 0], ["Ti", "3a", 0, 0, 0.2187], ["Ti", "3a", 0, 0, 0.5019], ["W", "3a", 0, 0, 0.7184], ["P", "9b", 0.0005, 0.7229, 0.1106], ["P", "9b", 0.0009, 0.2849, 0.6078], ["O", "9b", 0.0159, 0.8235, 0.0522], ["O", "9b", 0.0147, 0.8263, 0.7671], ["O", "9b", 0.0477, 0.2029, 0.5546], ["O", "9b", 0.0569, 0.2095, 0.267], ["O", "9b", 0.1528, 0.4776, 0.6178], ["O", "9b", 0.1607, 0.478, 0.3336], ["O", "9b", 0.1711, 0.7119, 0.1207], ["O", "9b", 0.1809, 0.7215, 0.8319]], "relaxed_in": "r²SCAN", "before_relaxation": {"source": "a calculated one from the Materials Project", "space_group": "R3", "cell": {"a": 8.522, "c": 21.764}, "sites": [["Ti", "3a", 0, 0, 0], ["Ti", "3a", 0, 0, 0.22], ["Ti", "3a", 0, 0, 0.5017], ["W", "3a", 0, 0, 0.7196], ["P", "9b", 0.0005, 0.7226, 0.1112], ["P", "9b", 0.001, 0.2855, 0.6084], ["O", "9b", 0.012, 0.8211, 0.0525], ["O", "9b", 0.0135, 0.8252, 0.7689], ["O", "9b", 0.0457, 0.2026, 0.5548], ["O", "9b", 0.0573, 0.2098, 0.2687], ["O", "9b", 0.1519, 0.4782, 0.6174], ["O", "9b", 0.1585, 0.4789, 0.3344], ["O", "9b", 0.1717, 0.7131, 0.1202], ["O", "9b", 0.1793, 0.7192, 0.833]]}}, "values": {"formation_energy_eV_per_atom": -2.645, "energy_above_hull_meV_per_atom": 2, "cohesive_energy_eV_per_atom": 5.9, "band_gap_eV": 2.89, "gap_is_direct": false, "least_direct_gap_eV": 2.93, "density_g_per_cm3": 3.25, "volume_Å3_per_atom": 13.5, "magnetic_order": "none", "formation_energy_with_spin_orbit_eV_per_atom": -2.643, "band_gap_with_spin_orbit_eV": 2.8, "least_direct_gap_with_spin_orbit_eV": 2.81, "dimensions_of_bonding": 3, "is_polar": true, "nearest_neighbours_Å": {"P–O": 1.51, "W–O": 1.88, "Ti–O": 1.9}, "neighbours": {"Ti1, Ti2 and Ti3": "6 O at 1.90 to 1.97 Å [TiO₆ octahedron]", "W": "6 O (3 at 1.88 and 3 at 1.91 Å) [WO₆ octahedron]", "P1 and P2": "4 O at 1.51 to 1.58 Å", "O1, O3, O4, O5, O7 and O8": "1 P at 1.51 to 1.52 Å and 1 Ti at 1.90 to 1.97 Å (P–O–Ti 147 to 156°)", "O2 and O6": "1 P at 1.57 to 1.58 Å and 1 W at 1.88 to 1.91 Å (P–O–W 153 to 159°)"}, "lowest_mixture_of_other_formulas": [{"formula": "TiP2O7", "space_group": "P2_1/c", "share_of_atoms": 0.882, "formation_energy_eV_per_atom": -2.691, "structure_is_by_analogy": true}, {"formula": "WO3", "space_group": "Pbcn", "share_of_atoms": 0.118, "formation_energy_eV_per_atom": -2.313, "structure_is_from": "the Materials Project"}], "energy_above_that_mixture_meV_per_atom": 2}, "notes_on_the_results": {"notes": ["Through its 6 O, each Ti shares corners with 6 P. Through its 6 O, W shares corners with 6 P. Through its 4 O, each P shares corners with 3 Ti and 1 W.", "The formation energy is relative to ω-Ti (lower in r²SCAN than its usual form), bcc W, black P (measured enthalpies usually start from red P or else from white P, which lies higher) and O₂ molecules.", "No moments survive from a start with parallel spins.", "The band gap is indirect, from a point near k = (0, 0.27, 0.33) to the zone-boundary point k = (0, 0, 1.5). The least direct gap lies at the zone-boundary point k = (0, 0, 1.5). Here k is in the reciprocal axes of the conventional cell."]}, "run_times": {"relaxation_and_ground_state": ["The learned potential PET-MAD, first guess at the structure, which DFT may not use (34 atoms): 15 s on 4 vCPUs (Intel Xeon).", "r²SCAN single point, 2 runs (34 atoms): 14 s (3×3×3 k-mesh, spin-polarised) and 16 s (98 k-points) on 16 vCPUs (AMD EPYC).", "r²SCAN single point (34 atoms, 16 k-points): 13 s on 4 vCPUs (AMD EPYC).", "r²SCAN relaxation (34 atoms, 3×3×3 k-mesh, 6 steps): 15 s on 16 vCPUs (AMD EPYC).", "r²SCAN single point with band energies, 2 runs (34 atoms, 3×3×3 k-mesh): 22 s (bands at 43 k-points) and 30 s (bands at 41 k-points) on 16 vCPUs (AMD EPYC).", "r²SCAN+SOC single point with band energies (34 atoms, 16 k-points, bands at 9 k-points): 26 s on 16 vCPUs (AMD EPYC).", "Together these used 35 vCPU-minutes."]}}